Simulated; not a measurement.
{"formula": "Sr2NbN3", "space_group": "C2/c", "property": "thermal expansion", "method": {"name": "the quasi-harmonic approximation to first order (Grüneisen's relation), by finite displacements in r²SCAN", "program": "The DFT code for the forces and stresses, with our own scripts for the phonons and their sums", "known_error": "In our test of r²SCAN on 31 insulators without moments, mostly simple and all bonded in three dimensions, the mean coefficient near 300 K was typically 9% from the measured one, and nine in ten were within 20%, while the seven whose axes were compared, all uniaxial, were typically 1 × 10⁻⁶/K off along an axis and 4 at worst, which a crystal that expands more may exceed."}, "notes": ["The phonons are frozen waves at 2 special wavevectors, in supercells of up to 48 atoms, with the crystal pulled and pushed by up to 0.8%.", "The modes and the stiffness are kept as at 0 K, so above 300 K a real crystal's coefficient usually rises further than these do.", "The full quasi-harmonic approximation, which lets the crystal soften as it swells, tends to overshoot in insulators. Here the full approximation takes each frequency as a straight line in the strain. In our test on seven cubic crystals, a fifth to a third of its rise over the first-order value came from that simplification.", "The listed modes are at the volume of 0 K, and their Grüneisen parameters are for pressure from all sides. A single mode's is less sure than a group's, above all at a low frequency.", "Left out are defects, melting and other changes of phase, and any anharmonicity beyond the modes' shift with strain.", "A mean coefficient is over the directions, and at one temperature unless a range is named. The bulk moduli are Reuss's bound. Those at 0 and 300 K are the static lattice's at those temperatures' volumes, so they have only the softening that comes from swelling. The modes are grouped by frequency, and their Grüneisen parameters are weighted by heat capacity. Those, the thermal pressures and any compliances are at the volume of 0 K with zero-point motion, and the mean coefficient is the thermal pressure over three times the modulus there.", "Wavevectors q are in the reciprocal axes of the conventional cell.", "The remaining notes are on the crystal's structure and ground state.", "The gap in r²SCAN is typically 20 to 30% too narrow, by our tests."], "caution": "The crystal's structure or ground state is in some doubt; see the notes after the results.", "values": {"mean_linear_expansion_at_300_K_1e-6_per_K": 9.7, "expansion_by_axis_at_300_K_1e-6_per_K": {"a": 3.8, "b": 12.2, "c": 12.6}, "principal_expansions_at_300_K_1e-6_per_K": [2.4, 12.2, 14.4], "mean_linear_expansion_by_temperature_1e-6_per_K": {"100 K": 6.4, "200 K": 8.8, "300 K": 9.7, "400 K": 10.1, "500 K": 10.4, "700 K": 10.7, "1000 K": 10.8, "1300 K": 10.9}, "mean_linear_expansion_from_300_to_1000_K_1e-6_per_K": 10.5, "fully_quasi_harmonic_expansion_at_300_K_1e-6_per_K": 10.3, "mean_gruneisen_parameter_at_300_K": 1.15, "mean_frequency_by_third_of_the_modes_cm-1": {"lowest": 104, "middle": 231, "highest": 576}, "gruneisen_parameter_by_third_of_the_modes": {"lowest": 1.6, "middle": 1.0, "highest": 0.5}, "part_of_mean_expansion_by_third_of_the_modes_1e-6_per_K": {"lowest": 5.4, "middle": 3.2, "highest": 1.0}, "thermal_pressure_at_300_K_MPa_per_K": 2.2, "zero_point_swelling_percent_of_volume": 0.52, "volume_at_300_K_Å3_per_atom": 17.9, "density_at_300_K_g_per_cm3": 4.8, "static_bulk_modulus_GPa": 77, "bulk_modulus_at_0_K_GPa": 75, "bulk_modulus_at_300_K_GPa": 73, "heat_capacity_at_constant_pressure_at_300_K_J_per_K_mol_atoms": 20.5, "specific_heat_at_300_K_J_per_g_K": 0.396, "calculated_wavevectors": [{"at": "q = (0, 0, 1/2)", "percent_of_zone": 50.0, "modes_as_cm-1_and_gruneisen_parameter": [[35, 0.1], [35, 0.1], [38, 1.3], [38, 1.3], [68, 2.5], [68, 2.5], [79, 1.7], [79, 1.7], [100, 2.5], [100, 2.5], [106, 2.3], [106, 2.3], [108, 2.1], [108, 2.1], [118, 1.5], [118, 1.5], [134, 1.7], [134, 1.7], [136, 1.7], [136, 1.7], [145, 1.9], [145, 1.9], [151, 1.3], [151, 1.3], [164, 1.4], [164, 1.4], [167, 1.8], [167, 1.8], [177, 1.2], [177, 1.2], [192, 1.15], [192, 1.15], [196, 1.09], [196, 1.09], [201, 1.56], [201, 1.56], [224, 0.66], [224, 0.66], [251, 0.74], [251, 0.74], [271, 0.55], [271, 0.55], [292, 0.75], [292, 0.75], [297, 0.67], [297, 0.67], [338, 0.23], [338, 0.23], [349, 0.21], [349, 0.21], [358, 0.42], [358, 0.42], [376, 0.31], [376, 0.31], [388, 0.58], [388, 0.58], [404, 0.52], [404, 0.52], [505, 1.02], [505, 1.02], [651, 0.55], [651, 0.55], [679, 0.69], [679, 0.69], [686, 0.72], [686, 0.72], [786, 0.58], [786, 0.58], [817, 0.54], [817, 0.54], [902, 0.51], [902, 0.51]]}, {"at": "q = (1/2, 1/2, 1/2)", "percent_of_zone": 50.0, "modes_as_cm-1_and_gruneisen_parameter": [[51, 3.3], [62, 0.9], [66, 1.6], [70, 1.8], [81, 2.0], [82, 2.0], [84, 1.4], [91, 1.3], [96, 1.5], [101, 1.1], [107, 1.5], [107, 1.6], [115, 1.6], [117, 1.7], [119, 1.8], [121, 1.5], [125, 1.5], [128, 1.1], [129, 1.0], [134, 1.2], [140, 1.6], [141, 1.1], [147, 1.0], [152, 1.3], [156, 1.4], [157, 1.2], [169, 1.7], [171, 1.24], [178, 1.53], [180, 1.44], [181, 1.82], [186, 1.36], [204, 1.44], [209, 1.23], [215, 1.12], [218, 1.19], [239, 1.5], [240, 1.46], [255, 0.45], [255, 0.7], [271, 0.58], [273, 0.58], [276, 0.35], [290, 0.49], [295, 0.51], [298, 0.54], [303, 0.8], [309, 0.71], [341, 0.26], [351, 0.35], [367, 0.28], [371, 0.49], [376, 0.38], [388, 0.56], [392, 0.57], [398, 0.42], [416, 0.52], [417, 0.43], [505, 1.01], [508, 1.03], [644, 0.52], [667, 0.45], [678, 0.74], [682, 0.64], [693, 0.63], [720, 0.72], [723, 0.65], [743, 0.59], [832, 0.3], [832, 0.32], [903, 0.63], [904, 0.63]]}]}, "structure": {"cell": {"a": 6.022, "b": 11.237, "c": 12.567, "beta": 92.53}, "sites": [["Sr", "8f", 0.2301, 0.1157, 0.4227], ["Sr", "8f", 0.2414, 0.2017, 0.8578], ["Nb", "8f", 0.2333, 0.4987, 0.3368], ["N", "4e", 0, 0.5874, 0.25], ["N", "4e", 0, 0.998, 0.25], ["N", "8f", 0.1669, 0.338, 0.3749], ["N", "8f", 0.2097, 0.0929, 0.0406]], "relaxed_in": "r²SCAN", "starting_structure": "a calculated one from the Materials Project"}, "ground_state": {"method": "r²SCAN", "program": "dft", "energy_above_hull_meV_per_atom": 0, "magnetic_order": "none"}, "notes_on_the_results": {"notes": ["As a check, a set that samples the zone more coarsely (one special wavevector, in a supercell of 48 atoms) gives a mean coefficient of 9.6 × 10⁻⁶/K and a mean Grüneisen parameter of 1.13, both at 300 K. In one direction the two sets' coefficients differ by up to 0.8 × 10⁻⁶/K. Both sets were chosen by the learned potentials PET-OMAD and PET-MAD, which give 9.9 and 9.4 × 10⁻⁶/K for the mean coefficient at 300 K, on structures that the potentials relaxed and DFT didn't.", "In the coarser set of wavevectors, the Grüneisen parameters of the groups of modes differ by up to 0.06, and their mean frequencies by up to 6%.", "No mode at these wavevectors has a negative Grüneisen parameter.", "In so low a symmetry the expansion's principal directions needn't be the cell's axes. That of the lowest coefficient lies at 20° to a, 90° to b and 67° to c, and that of the highest at 70° to a, 90° to b and 23° to c. At the rate that holds at 300 K, β changes by −0.47° for each 1000 K.", "In DFT the crystal has no imaginary mode at the wavevectors that were calculated for these numbers, near the volume that zero-point motion gives it. It is stable throughout the zone in the learned potentials PET-OMAD, PET-MAD and PET-OMat, on structures that the potentials relaxed and DFT didn't.", "A separate calculation of its harmonic spectrum, by frozen waves, found no imaginary mode at its own wavevectors.", "The remaining notes are on the crystal's structure and ground state.", "Learned potentials relaxed some other structures of this formula and put them higher, and DFT didn't calculate them, so one may still be lower."]}, "run_times": {"this_property": ["The learned potential PET-OMAD, relaxation, and quasi-harmonic phonons in supercells (24-atom unit cell): 3.3 min on 16 vCPUs (AMD EPYC).", "The learned potential PET-MAD, relaxation, and quasi-harmonic phonons in supercells (24-atom unit cell): 4.5 min on 16 vCPUs (AMD EPYC).", "The learned potential PET-OMat, relaxation, and quasi-harmonic phonons in supercells (24-atom unit cell): 2.5 min on 16 vCPUs (AMD EPYC).", "r²SCAN single point, 666 runs: from 5 s (24 atoms, 60 k-points) to 80 s (48 atoms, 30 k-points) on 16 vCPUs, summing to 5.8 h.", "Together these used 96 vCPU-hours."]}}